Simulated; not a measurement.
{"formula": "CdMnSnCl6", "space_group": "P-31c", "property": "relaxed structure and formation energy", "method": {"name": "r²SCAN+U+rVV10 (U = 1.7 eV on Mn)", "program": "dft", "known_error": "On oxides and halides with a U in our tests, it missed measured formation enthalpies by 0.03 eV per atom and volumes by 2% on average. Its competing phases and elements may have used any of our builds. Put on one zero, their energies agreed within 0.13 meV per atom in nine of ten, but about one magnetic run in fifty ended in another state."}, "notes": ["A learned potential took the relaxation's first steps, and DFT finished it. No distortion of lower symmetry was looked for, except any that an order of spins or orbitals brings, so the crystal may be unstable against one.", "The values with spin–orbit coupling rest on a further run, with no atom moved and the spins started along c. All the others leave it out.", "The hull is built from a list of measured and predicted phases of these elements, in the same method. Most of those were relaxed by a learned potential and then loosely by DFT, which in a few left the potential's cell as it was.", "The energies of the metals with a U, and of O₂, F₂ and Cl₂, each have a shift that is fitted to measured formation enthalpies.", "Through its 6 Cl, Cd shares edges with 3 Mn, and corners with 6 Sn. Through its 6 Cl, Mn shares edges with 3 Cd, and corners with 6 Sn. Through its 6 Cl, Sn shares corners with 6 Cd and 6 Mn.", "The formation energy is relative to hcp Cd, Mn's fitted energy, grey Sn and Cl₂'s fitted energy.", "Our list of phases has no other structure of this formula, so none was compared.", "In our tests on five chlorides and bromides, the gap in r²SCAN with a U was up to 1.5 eV too narrow.", "With spin–orbit coupling a gap in r²SCAN+U+rVV10 is usually too narrow, so it needn't be nearer the real one than the gap without.", "r²SCAN+U+rVV10 can choose the wrong magnetic order, or give one to a crystal that really has none."], "structure": {"cell": {"a": 6.607, "c": 12.178}, "sites": [["Cd", "2c", "1/3", "2/3", 0.25], ["Mn", "2d", "2/3", "1/3", 0.25], ["Sn", "2b", 0, 0, 0], ["Cl", "12i", 0.01, 0.3615, 0.6306]], "relaxed_in": "r²SCAN+U+rVV10 (U = 1.7 eV on Mn)", "before_relaxation": {"source": "a calculated one from the Alexandria database", "space_group": "P-31c", "cell": {"a": 6.682, "c": 12.401}, "sites": [["Cd", "2c", "1/3", "2/3", 0.25], ["Mn", "2d", "2/3", "1/3", 0.25], ["Sn", "2b", 0, 0, 0], ["Cl", "12i", 0.0141, 0.362, 0.6328]]}}, "values": {"formation_energy_eV_per_atom": -1.351, "energy_above_hull_meV_per_atom": 27, "band_gap_eV": 3.2, "gap_is_direct": false, "least_direct_gap_eV": 3.23, "density_g_per_cm3": 3.6, "volume_Å3_per_atom": 25.58, "magnetic_order": "antiferromagnetic", "kind_of_order_is_decided_in_this_method": true, "net_moment_μB_per_formula_unit": 0.0, "formation_energy_with_spin_orbit_eV_per_atom": -1.346, "band_gap_with_spin_orbit_eV": 3.06, "dimensions_of_bonding": 3, "is_polar": false, "nearest_neighbours_Å": {"Mn–Cl": 2.54, "Cd–Cl": 2.62, "Sn–Cl": 2.84}, "neighbours": {"Cd": "6 Cl at 2.62 Å [CdCl₆ octahedron, angles 83 to 93°]", "Mn": "6 Cl at 2.54 Å [MnCl₆ octahedron, angles 86 to 93°]", "Sn": "6 Cl at 2.84 Å [SnCl₆ octahedron]", "Cl": "1 Mn at 2.54 Å, 1 Cd at 2.62 Å and 1 Sn at 2.84 Å"}, "shortest_distances_of_other_pairs_Å": {"Cd–Mn": 3.81}, "lowest_mixture_of_other_formulas": [{"formula": "CdCl2", "space_group": "R-3m", "share_of_atoms": 0.333, "formation_energy_eV_per_atom": -1.354, "structure_is_from": "the Materials Project"}, {"formula": "MnCl2", "space_group": "R-3m", "share_of_atoms": 0.333, "formation_energy_eV_per_atom": -1.635, "structure_is_from": "the Materials Project"}, {"formula": "SnCl2", "space_group": "Pnma", "share_of_atoms": 0.333, "formation_energy_eV_per_atom": -1.144, "structure_is_from": "the Materials Project"}], "energy_above_that_mixture_meV_per_atom": 27}, "notes_on_the_results": {"notes": ["Occupations of the d shells' natural orbitals, out of 1 for each spin, with U = 1.7 eV on Mn: Mn, majority 1.00 × 3, 0.99 × 2 and minority 0.09 × 2, 0.02 × 3.", "The band gap is indirect, from a point near k = (0.33, 0.33, 0.38) to a point near k = (0.67, −0.33, 0.44). At their nearest, the two edges' k-points lie 0.09 Å⁻¹ apart. The least direct gap lies at a point near k = (0.33, 0.33, 0.44). Here k is in the reciprocal axes of the conventional cell."]}, "run_times": {"relaxation_and_ground_state": ["The learned potential PET-OMat, first guess at the structure, which DFT may not use (18 atoms): 6 s on 4 vCPUs (AMD EPYC).", "r²SCAN+U+rVV10 single point, 4 runs (18 atoms, spin-polarised): from 15 s (18 k-points, light settings) to 26 s (32 k-points) on 4 vCPUs (Intel Xeon), summing to 72 s.", "r²SCAN+U+rVV10 single point, 6 runs (spin-polarised): from 8 s (36 atoms, 9 k-points, light settings) to 25 s (36 atoms, 16 k-points, light settings) on 16 vCPUs (Intel Xeon), summing to 92 s.", "r²SCAN+U+rVV10 relaxation (18 atoms, 32 k-points, spin-polarised, 6 steps): 18 s on 16 vCPUs (Intel Xeon).", "r²SCAN+U+rVV10 single point with band energies, 4 runs (18 atoms, spin-polarised): from 11 s (18 k-points, bands at 11 k-points) to 39 s (108 k-points, bands at 35 k-points) on 16 vCPUs (Intel Xeon), summing to 1.8 min.", "r²SCAN+U+rVV10+SOC single point with band energies, 2 runs (18 atoms, 18 k-points): 31 s (with a search for the band edges over many further k-points) and 37 s (bands at 11 k-points) on 16 vCPUs (Intel Xeon).", "Together these used 81 vCPU-minutes."]}}